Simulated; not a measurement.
{"formula": "SiS", "space_group": "Cmc2_1", "property": "one free layer's structure and bands, and the energy to peel it off the crystal", "method": {"name": "r²SCAN+rVV10, with HSE06 for the gap that is marked so", "program": "dft", "known_error": "In our tests its exfoliation energies lay within the wide scatter of measurements for three crystals and 35% under the one measurement for a fourth, the gaps of 11 monolayers were on average a fifth narrower than tunnelling spectra give on a substrate (which itself narrows them), and the ionisation energies of three dichalcogenides were within 0.15 eV of the usual values on a substrate, so that with the narrow gaps their affinities came out 0.4 to 0.6 eV too large, while wide-gap BN's ionisation energy was 1.5 eV too small. Those tests were all without HSE06."}, "notes": ["The layer's values leave out spin–orbit coupling.", "The shortest contact between the crystal's layers is S–S.", "The layer was relaxed with about 14 Å of vacuum between its images, keeping its symmetry, and wasn't tested for distortions or unstable vibrations. Its cell is converged to about 0.3% by its stress, with any steps made between relaxations in fixed cells.", "The space group and the ground state are the bulk crystal's, as are the sizes of the errors in the later notes, though their warnings about the method hold for the layer too."], "caution": "Some of these results are doubtful; see the notes after them.", "values": {"exfoliation_energy_meV_per_Å2": 15.0, "exfoliation_energy_meV_per_atom": 49, "layer_band_gap_eV": 0.59, "layer_gap_is_direct": true, "layer_valence_top_at": "Γ", "layer_conduction_bottom_at": "Γ", "layer_band_gap_hse06_eV": 1.11, "layer_ionisation_energy_eV": 5.23, "layer_electron_affinity_eV": 4.64, "layer_magnetic_order": "none", "layer_thickness_between_outermost_nuclei_Å": 4.06, "layer_strain_when_freed_percent": {"least": -0.2, "greatest": 0.0}, "layer_spacing_in_the_crystal_Å": 6.79, "shortest_contact_between_layers_Å": 3.75}, "structure": {"free_layer": {"layer_group_in_its_standard_setting": "pm2_1b", "cell": {"a": 3.309, "b": 3.936, "gamma": 90.0}, "columns": ["element", "x", "y", "height_Å"], "atoms": [["Si", 0.0, 0.2387, -0.657], ["Si", 0.0, 0.7387, 0.657], ["S", 0.5, 0.2613, -2.031], ["S", 0.5, 0.7613, 2.031]], "relaxed_in": "r²SCAN+rVV10"}, "bulk_crystal": {"cell": {"a": 3.315, "b": 13.579, "c": 3.934}, "sites": [["Si", "4a", 0, 0.0483, 0], ["S", "4a", 0, 0.3506, 0.4758]], "relaxed_in": "r²SCAN+rVV10", "starting_structure": "a calculated one from the Alexandria database"}}, "ground_state": {"method": "r²SCAN+rVV10", "program": "dft", "energy_above_hull_meV_per_atom": 76, "magnetic_order": "none"}, "notes_on_the_results": {"notes": ["Where the edges lie is less sure than the gap, since other valleys may come close.", "In HSE06, by the DFT code, at the same positions and without spin–orbit coupling, the layer's gap is 1.11 eV, direct or nearly so. The crystal's gap in HSE06 is 0.83 eV.", "The remaining notes are on the crystal's structure and ground state.", "In r²SCAN+rVV10, a gap as narrow as this crystal's is often half the real one, or less."]}, "run_times": {"this_property": ["r²SCAN+rVV10 single point, 5 runs (4 atoms): from 7 s (80 k-points, cell with vacuum) to 11 s (480 k-points) on 4 vCPUs (AMD EPYC), summing to 44 s.", "r²SCAN+rVV10 relaxation in a fixed cell, 4 runs (4 atoms, 80 k-points, cell with vacuum): from 8 s to 13 s (both of those: 5 steps) on 4 vCPUs (AMD EPYC), summing to 44 s.", "r²SCAN+rVV10 single point with band energies, 2 runs (4 atoms, 80 k-points, cell with vacuum): 7 s (bands at 8 k-points) and 16 s (bands at 120 k-points) on 4 vCPUs (AMD EPYC).", "HSE06 single point with band energies, 2 runs (4 atoms, bands at 1 k-point): 9 s (70 k-points) and 15 s (200 k-points) on 16 vCPUs (AMD EPYC).", "Together these used 14 vCPU-minutes."]}}